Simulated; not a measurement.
{"material": "Fm-3m Rh(111) on P6₃/mmc Zr(0001)", "family": "joints between two conductors", "design": {"substrate": "Zr", "film": "Rh", "fit": 1}, "method": "One abrupt interface between two stoichiometric slabs in vacuum, at 0 K, with the film strained to the substrate. Indices are on the axes of each space group's standard setting. Each crystal was relaxed beforehand in r²SCAN+rVV10 in VASP. The learned potential PET-MAD ranked its faces and endings, and with D3 chose the arrangement, and but for magnetic metals and some other magnets set the film's thinning and inner displacements and each slab's far face, which DFT holds as they are. r²SCAN+rVV10 in our DFT code (PAW, 480 eV, dipole correction) relaxed up to 6 Å on each side of the interface, and the same atoms of each slab alone, for up to three pairs of endings. The values are those of the pair with the highest work of separation less the cost of its two cuts, which is the potential's less what the bare slabs gain in DFT.", "check_against_measurements": {"summary": "The works were compared with published values for 30 pairs. The 6 pairs of solid elements, whose values rest on estimated surface energies, were 0.27 J/m² off (root mean square), but the 24 of a metal on a carbide, nitride or boride, mostly measured as liquid drops and then raised by 28% (the median by which the solid metals' calculated surface energies exceed their liquids' measured surface tensions), were 1.3 J/m² too high on average, and their differences hardly beat predicting none (1.15 against 1.26 J/m²). The work functions of 41 faces, nearly all of elements, were 0.31 eV off, and 0.11 eV too low on average. Works between other compounds, and the distance, are unchecked. About a fifth of the library was added after this comparison: most of its magnets, ordered alloys and semimetals, every crystal of over 24 atoms, and those with Pr, Nd or a noble gas.", "properties": {"work of separation": {"bar": "missed, with an error in a change of 1.18 J/m², against a bar of 0.45 and 1.44 for predicting no change", "least_change_taken_as_resolved": "1.45 J/m²"}, "contact potential": {"bar": "missed, with an error in a change of 0.41 eV, against a bar of 0.30 and 0.82 for predicting no change", "least_change_taken_as_resolved": "0.45 eV"}}}, "warnings": ["Nothing tests how far the two crystals would react in time, or whether this interface could be grown. Other faces, endings or oxygen contents can give very different values."], "substrate": {"formula": "Zr", "space_group": "P6_3/mmc", "lattice_lengths_A": [3.236, 3.236, 5.14], "face": "(0001)", "cells_in_the_ending": 1, "outer_planes_before_relaxing": "Zr, Zr at 2.6 Å", "bare_work_function_eV": 4.39}, "film": {"formula": "Rh", "space_group": "Fm-3m", "lattice_lengths_A": [3.795, 3.795, 3.795], "face": "(111)", "cells_in_the_ending": 1, "outer_planes_before_relaxing": "Rh, Rh at 2.2 Å", "note": "The lattice lengths are the unstrained crystal's, and the bare levels the strained film's.", "bare_work_function_eV": 5.22}, "fit": "13 cells of Rh(111) on 9 of Zr(0001), with [4-1-3] along [11-20], in 81.6 Å² and 123 atoms; the film is strained by +0.4% and +0.4% in the plane and +0.0% along its normal", "values": {"work_of_separation_J_per_m2": 5.6, "shortest_distance_across_A": 2.42, "contact_potential_eV": 0.83}, "standard_errors": {}, "definitions": {"work_of_separation_J_per_m2": "The energy to part the interface into two relaxed slabs, with the film still strained.", "shortest_distance_across_A": "The shortest distance between an atom of the substrate and one of the film.", "contact_potential_eV": "The film's work function less the substrate's, on the bare faces that join."}, "search": ["the learned potential PET-MAD, with D3's dispersion, relaxed 32 placings, and has a work of separation of 5.71 J/m² for this one", "Zr ends, before relaxing and in one cell of its face, in Zr, Zr at 2.6 Å"], "other_endings": [], "bonding": "shortest distance across 2.42 Å (Rh–Zr, the film's atom first); contacts within 1.17 times their covalent radii and 0.7 Å of both atoms' shortest: Rh–Zr 33.1 per nm² at 2.42–3.17 Å", "structure": {"cell_A": [[9.709, 0.0, 0.0], [-4.854, 8.408, 0.0], [0.0, 0.0, 38.4]], "symbols": "Zr Zr Zr Zr Zr Zr Zr Zr Zr Zr Zr Zr Zr Zr Zr Zr Zr Zr Zr Zr Zr Zr Zr Zr Zr Zr Zr Zr Zr Zr Zr Zr Zr Zr Zr Zr Zr Zr Zr Zr Zr Zr Zr Zr Zr Rh Rh Rh Rh Rh Rh Rh Rh Rh Rh Rh Rh Rh Rh Rh Rh Rh Rh Rh Rh Rh Rh Rh Rh Rh Rh Rh Rh Rh Rh Rh Rh Rh Rh Rh Rh Rh Rh Rh Rh Rh Rh Rh Rh Rh Rh Rh Rh Rh Rh Rh Rh Rh Rh Rh Rh Rh Rh Rh Rh Rh Rh Rh Rh Rh Rh Rh Rh Rh Rh Rh Rh Rh Rh Rh Rh Rh Rh", "substrate_atoms": 45, "positions_from_the_learned_potential_A": [[1.61, 0.93, 7.59], [0.0, 1.87, 10.01], [1.62, 0.93, 12.62], [0.02, 1.89, 15.16], [1.62, 0.92, 17.73], [-0.01, 3.74, 7.59], [-1.62, 4.67, 10.01], [-0.0, 3.74, 12.62], [-1.61, 4.67, 15.16], [-0.06, 3.79, 17.76], [-1.63, 6.54, 7.59], [-3.24, 7.47, 10.01], [-1.62, 6.54, 12.62], [-3.26, 7.47, 15.16], [-1.7, 6.58, 17.75], [4.84, 0.93, 7.59], [3.24, 1.87, 10.01], [4.85, 0.93, 12.62], [3.26, 1.85, 15.16], [4.94, 0.96, 17.75], [3.22, 3.74, 7.59], [1.62, 4.67, 10.01], [3.24, 3.74, 12.62], [1.63, 4.68, 15.19], [3.23, 3.63, 17.75], [1.61, 6.54, 7.59], [0.0, 7.47, 10.01], [1.62, 6.54, 12.62], [0.0, 7.46, 15.19], [1.62, 6.55, 17.79], [8.08, 0.93, 7.59], [6.47, 1.87, 10.01], [8.09, 0.93, 12.62], [6.49, 1.86, 15.16], [8.19, 0.98, 17.75], [6.46, 3.74, 7.59], [4.86, 4.67, 10.01], [6.47, 3.74, 12.62], [4.85, 4.66, 15.16], [6.48, 3.73, 17.72], [4.84, 6.54, 7.59], [3.24, 7.47, 10.01], [4.85, 6.54, 12.62], [3.23, 7.48, 15.19], [4.84, 6.43, 17.75], [6.87, 2.19, 30.81], [8.36, 1.75, 28.68], [-1.72, 3.27, 26.52], [6.86, 2.19, 24.31], [8.33, 1.75, 22.14], [-1.73, 3.19, 19.84], [4.26, 1.54, 30.81], [5.75, 1.11, 28.68], [5.37, 2.62, 26.52], [4.25, 1.54, 24.32], [5.7, 1.13, 22.16], [5.32, 2.66, 19.83], [1.27, 8.01, 30.81], [2.76, 7.57, 28.68], [7.24, 0.68, 26.52], [1.26, 8.02, 24.35], [2.76, 7.61, 22.25], [7.05, 0.63, 19.92], [1.64, 0.89, 30.81], [3.14, 0.46, 28.68], [2.76, 1.97, 26.52], [1.64, 0.89, 24.33], [3.12, 0.45, 22.15], [2.81, 1.92, 19.84], [-1.34, 7.36, 30.81], [0.15, 6.93, 28.68], [4.63, 0.03, 26.52], [-1.36, 7.36, 24.34], [0.12, 6.91, 22.25], [-0.32, 8.26, 19.95], [0.52, 5.42, 30.81], [2.02, 4.99, 28.68], [1.64, 6.5, 26.52], [0.51, 5.41, 24.35], [2.05, 4.97, 22.25], [1.64, 6.49, 20.23], [8.74, 0.24, 30.81], [-4.33, 8.22, 28.68], [0.15, 1.33, 26.52], [8.74, 0.26, 24.34], [-4.34, 8.25, 22.16], [0.16, 1.38, 19.85], [5.75, 6.71, 30.81], [-2.47, 6.28, 28.68], [-2.84, 7.79, 26.52], [5.76, 6.72, 24.32], [-2.45, 6.26, 22.14], [-2.9, 7.79, 19.85], [-2.09, 4.77, 30.81], [-0.6, 4.34, 28.68], [-0.97, 5.85, 26.52], [-2.09, 4.77, 24.31], [-0.59, 4.29, 22.16], [-0.84, 5.7, 19.9], [-0.22, 2.83, 30.81], [1.27, 2.4, 28.68], [0.89, 3.91, 26.52], [-0.23, 2.82, 24.32], [1.29, 2.39, 22.15], [1.1, 3.9, 19.96], [3.14, 6.07, 30.81], [4.63, 5.63, 28.68], [4.25, 7.15, 26.52], [3.15, 6.07, 24.35], [4.67, 5.67, 22.17], [4.16, 7.31, 19.97], [5.0, 4.13, 30.81], [6.5, 3.69, 28.68], [6.12, 5.21, 26.52], [5.01, 4.13, 24.31], [6.49, 3.7, 22.12], [6.19, 5.25, 19.84], [2.39, 3.48, 30.81], [3.88, 3.05, 28.68], [3.51, 4.56, 26.52], [2.39, 3.46, 24.34], [3.89, 3.07, 22.14], [3.58, 4.73, 19.92]], "relaxed_positions_A": [[1.61, 0.93, 7.59], [0.0, 1.87, 10.01], [1.62, 0.93, 12.62], [0.0, 1.89, 15.18], [1.63, 0.92, 17.7], [-0.01, 3.74, 7.59], [-1.62, 4.67, 10.01], [0.0, 3.74, 12.62], [-1.64, 4.67, 15.2], [-0.07, 3.77, 17.75], [-1.63, 6.54, 7.59], [-3.24, 7.47, 10.01], [-1.62, 6.54, 12.62], [-3.27, 7.46, 15.18], [-1.67, 6.58, 17.75], [4.84, 0.93, 7.59], [3.24, 1.87, 10.01], [4.85, 0.93, 12.62], [3.25, 1.85, 15.18], [4.94, 0.96, 17.75], [3.22, 3.74, 7.59], [1.62, 4.67, 10.01], [3.24, 3.74, 12.62], [1.63, 4.67, 15.2], [3.23, 3.64, 17.74], [1.61, 6.54, 7.59], [0.0, 7.47, 10.01], [1.62, 6.54, 12.62], [-0.01, 7.46, 15.19], [1.64, 6.53, 17.8], [8.08, 0.93, 7.59], [6.47, 1.87, 10.01], [8.09, 0.93, 12.62], [6.48, 1.88, 15.2], [8.18, 0.96, 17.75], [6.46, 3.74, 7.59], [4.86, 4.67, 10.01], [6.47, 3.74, 12.62], [4.85, 4.65, 15.19], [6.48, 3.73, 17.74], [4.84, 6.54, 7.59], [3.24, 7.47, 10.01], [4.85, 6.54, 12.62], [3.23, 7.48, 15.2], [4.88, 6.44, 17.75], [6.88, 2.2, 30.86], [8.37, 1.77, 28.73], [-1.72, 3.28, 26.57], [6.86, 2.21, 24.37], [8.35, 1.76, 22.18], [-1.71, 3.23, 19.91], [4.26, 1.55, 30.86], [5.75, 1.12, 28.73], [5.38, 2.63, 26.57], [4.24, 1.56, 24.37], [5.73, 1.14, 22.2], [5.33, 2.65, 19.91], [1.27, 8.02, 30.86], [2.77, 7.59, 28.73], [7.25, 0.69, 26.57], [1.26, 8.03, 24.4], [2.77, 7.61, 22.28], [7.13, 0.64, 19.97], [1.65, 0.91, 30.86], [3.14, 0.47, 28.73], [2.76, 1.99, 26.57], [1.64, 0.91, 24.37], [3.13, 0.47, 22.18], [2.78, 1.96, 19.9], [-1.34, 7.37, 30.86], [0.15, 6.94, 28.73], [4.63, 0.05, 26.57], [-1.36, 7.38, 24.39], [0.13, 6.93, 22.28], [-0.28, 8.34, 19.99], [0.53, 5.43, 30.86], [2.02, 5.0, 28.73], [1.64, 6.51, 26.57], [0.52, 5.43, 24.4], [2.04, 4.99, 22.28], [1.64, 6.51, 20.22], [8.74, 0.26, 30.86], [-4.33, 8.24, 28.73], [0.15, 1.34, 26.57], [8.74, 0.27, 24.39], [-4.33, 8.25, 22.18], [0.16, 1.36, 19.91], [5.76, 6.73, 30.86], [-2.46, 6.29, 28.73], [-2.84, 7.81, 26.57], [5.76, 6.74, 24.37], [-2.45, 6.28, 22.19], [-2.87, 7.81, 19.91], [-2.09, 4.79, 30.86], [-0.59, 4.35, 28.73], [-0.97, 5.87, 26.57], [-2.09, 4.79, 24.37], [-0.59, 4.32, 22.2], [-0.88, 5.79, 19.97], [-0.22, 2.85, 30.86], [1.27, 2.41, 28.73], [0.9, 3.93, 26.57], [-0.23, 2.84, 24.37], [1.28, 2.41, 22.18], [1.03, 3.93, 19.98], [3.14, 6.08, 30.86], [4.63, 5.65, 28.73], [4.26, 7.16, 26.57], [3.14, 6.09, 24.4], [4.66, 5.66, 22.21], [4.19, 7.26, 20.0], [5.01, 4.14, 30.86], [6.5, 3.71, 28.73], [6.13, 5.22, 26.57], [5.01, 4.15, 24.37], [6.5, 3.71, 22.17], [6.17, 5.25, 19.92], [2.4, 3.49, 30.86], [3.89, 3.06, 28.73], [3.51, 4.57, 26.57], [2.39, 3.49, 24.39], [3.89, 3.08, 22.19], [3.53, 4.68, 19.97]], "largest_force_eV_per_A": 0.077}, "run_times": ["structure search with the learned potential PET-MAD and D3 (123 atoms): 178 s on 16 vCPUs (AMD EPYC).", "r²SCAN+rVV10 relaxation of a slab in our DFT code, 3 runs (45 to 123 atoms): 36 to 563 s each on 16 vCPUs (Intel Xeon).", "r²SCAN+rVV10 single point of a slab in our DFT code, 3 runs (45 to 123 atoms): 46 to 798 s each on 16 vCPUs (AMD EPYC, Intel Xeon)."]}